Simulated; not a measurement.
{"formula": "SrInAl", "space_group": "Ima2", "property": "electric field gradients and quadrupole couplings", "method": {"name": "r²SCAN", "program": "dft", "known_error": "In our tests on 74 crystals, 83 quadrupole couplings of various elements lay typically 10% from the measured ones, and within 25% four times in five, though small ones can be far off."}, "notes": ["The gradients are for atoms at rest. Vzz is the tensor's principal value of largest size. A coupling is the size of eQVzz/h, for the isotope's tabulated quadrupole moment Q (Stone, IAEA, INDC(NDS)-0833, 2021).", "Spin–orbit coupling is left out, which can move the gradients at and beside In. In our tests it moved some heavy elements' by next to nothing, and Bi's in Bi₂Se₃ by over half."], "caution": "Some of these results are doubtful; see the notes after them.", "values": {"sites": {"Sr": {"Vzz_1e21_V_per_m2": 2.29, "asymmetry": 0.17, "isotope": "87Sr", "quadrupole_coupling_size_MHz": 16.9, "highest_NQR_line_MHz": 2.81}, "In": {"Vzz_1e21_V_per_m2": -2.4, "asymmetry": 0.34, "isotope": "115In", "quadrupole_coupling_size_MHz": 44.8, "highest_NQR_line_MHz": 7.4}, "Al": {"Vzz_1e21_V_per_m2": 0.75, "asymmetry": 0.42, "Vzz_axis": "at 84° to its shortest bond (to Al)", "isotope": "27Al", "quadrupole_coupling_size_MHz": 2.65, "highest_NQR_line_MHz": 0.771}}}, "structure": {"cell": {"a": 4.959, "b": 8.227, "c": 8.067}, "sites": [["Sr", "4b", 0.25, 0.2036, 0], ["In", "4b", 0.25, 0.5982, 0.1881], ["Al", "4b", 0.25, 0.5801, 0.8186]], "relaxed_in": "r²SCAN", "starting_structure": "a calculated one from the Alexandria database"}, "ground_state": {"method": "r²SCAN", "program": "dft", "energy_above_hull_meV_per_atom": 21, "magnetic_order": "none"}, "notes_on_the_results": {"notes": ["By Löwdin's projections, Al's p orbital along the axis of Vzz holds 0.70 electrons, and the two across it 0.75 each on average. These counts move charge from anions to cations, so they compare only between sites with like neighbours, and to about 0.03 electron. In our tests an imbalance of under 0.2 electron followed the gradient poorly.", "At Sr and In, a coarser mesh of k-points may change the gradient by up to a quarter, or by 0.04 × 10²¹ V/m² where it is small.", "The remaining notes are on the crystal's structure and ground state.", "Another structure of this formula, one from the Materials Project in space group C2/m, lies 6 meV per atom below the crystal."]}, "run_times": {"this_property": ["r²SCAN single point with electric field gradients, 2 runs (6 atoms): 13 s (1,215 k-points) and 25 s (2,560 k-points) on 16 vCPUs (Intel Xeon).", "r²SCAN single point (6 atoms, 576 k-points): 23 s on 4 vCPUs (Intel Xeon).", "Together these used 12 vCPU-minutes."]}}